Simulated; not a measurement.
{"formula": "LuNbO4", "space_group": "C2/c", "property": "point defect", "of": {"defect": "interstitial Nb"}, "method": {"name": "r²SCAN supercell at one k-point, searched from several starting structures in PBEsol, corrected for its size, and set against HSE06's band edges", "program": "VASP 6.6.1, with our DFT code for the band edges and the permittivity, and pydefect 0.10.1 for the correction", "known_error": "This sort of defect wasn't checked systematically, but donors' levels deeper than 0.1 eV were 0.4 eV from measured ones on average, and anion vacancies' 0.6 eV; formation energies were 0.5 eV off for Schottky and Frenkel pairs, nearly all in halides, and a like calculation of neutral oxygen vacancies was 0.8 eV off."}, "notes": ["Charges from +5 to −1 were calculated, in a supercell of 60 atoms whose images lie 9.7 Å apart. There, at one mean-value k-point, away from Γ, VASP relaxed 18 defect structures with PBEsol, and then, with r²SCAN, the best at each charge that the defect held. A relaxation stops, often at its first step in the second functional, once it is predicted to gain under 4 meV more in the first or 8 meV in the second, and that gain is counted. One that runs out of steps may have up to 50 meV left. The size correction (after Kumagai and Oba) uses a static permittivity of 14 to 30 by axis.", "The remaining notes are on the crystal's structure and ground state.", "In a wide-gap oxide of Ti, V, Nb, Ta, Mo or W, the gap in r²SCAN is typically 0 to 15% below the measured edge of absorption, by our tests."], "caution": "Some of these results are doubtful; see the notes after them.", "structure": {"cell": {"a": 7.014, "b": 10.833, "c": 5.054, "beta": 132.17}, "sites": [["Lu", "4e", 0, 0.1282, 0.25], ["Nb", "4e", 0, 0.6097, 0.25], ["O", "8f", 0.1651, 0.2881, 0.6631], ["O", "8f", 0.2499, 0.0324, 0.793]], "relaxed_in": "r²SCAN", "starting_structure": "a calculated one from the Materials Project"}, "values": {"host_band_gap_eV": 5.23, "growth_for_these_energies": {"favours_the_defect": "most", "chemical_potentials_from_elements_at_0_K_eV": {"Nb": -0.12}, "in_equilibrium_with": ["solid Lu₂O₃ from the Materials Project", "solid NbO from the Materials Project"]}, "opposite_growth": {"chemical_potentials_from_elements_at_0_K_eV": {"Nb": -8.15}, "in_equilibrium_with": ["O₂ gas at 1000 K and 1 bar", "solid Lu₂O₃ from the Materials Project"], "adds_to_formation_energy_eV": 8.03}, "unpaired_electrons": {"+5": 0, "+4": 1, "+3": 0, "+2": 1, "+1": 0, "0": 1, "-1": 0}}, "ground_state": {"method": "r²SCAN", "program": "our DFT code", "energy_above_hull_meV_per_atom": 0, "magnetic_order": "none"}, "notes_on_the_results": {"notes": ["Aligned by the mean electrostatic potential, HSE06's valence-band top lies 0.73 eV below r²SCAN's, and its conduction-band bottom 0.45 eV above r²SCAN's, whose gap is 4.04 eV with the supercell's settings. Unless it is said below, a deep level stays put while those edges move, so its depth changes by that edge's shift.", "At a charge of +2, with one unpaired electron and 80% of the atoms' spin on two Nb, it has 6 O at 2.04 to 2.26 Å. At a charge of +4, with one unpaired electron and 81% of the atoms' spin on two Nb, it has 6 O at 1.86 to 2.20 Å, and one Nb atom has moved 1.2 Å away from it. At a charge of +1, it has 6 O at 2.06 to 2.26 Å. At a charge of +5, it has 6 O at 1.86 to 2.12 Å, and one Nb atom has moved 1.3 Å away from it. At a charge of 0, with one unpaired electron and 85% of the atoms' spin on three Nb, it has 6 O at 2.12 to 2.23 Å and 1 Nb at 2.58 Å.", "From its element at 0 K, whatever else that would form, it costs 0.13 eV less.", "The following capture's numbers are only for information, and aren't settled, since the energy of one of its two charges isn't. At a charge of +2 the defect can capture a hole from the valence-band top, which frees 2.84 eV. The atoms then move, by 2.3 amu^½ Å in mass-weighted distance, and give 1.07 eV to phonons, so the emission peaks at 1.77 eV. Of that relaxation, 0.37 eV is the correction for the cell's size, mostly for the ions' polarisation beyond it. The motion and its forces are only those within the cell. By the forces that set off that motion, the phonons' mean energy is 58 meV, and so the Huang–Rhys factor is 19. That makes the band 0.59 eV wide at half its height in the cold, and 0.65 eV at 300 K. The two states' parabolas cross 0.73 eV up, which is the classical barrier to capture without light. Any error in HSE06's gap passes into these energies. This capture is at the level (+3/+2), 2.84 eV above the valence-band top and 2.39 eV below the conduction-band bottom. That isn't among the levels above, since the state at a charge of +3 misses being stable by 0.15 eV where it comes nearest. In that state, it has 6 O at 2.01 to 2.27 Å.", "Where Nb has a partly filled d or f shell, its levels are less sure, since r²SCAN misplaces such a shell. At a charge of +5 the correction for the cell's size is 2.9 eV. It takes the charge as a point, and hasn't been tested here at so high a charge, so what rests on that state is less sure than usual.", "The closed shell at a charge of +3 came out unstable beside a stable open one, from whose structure it wasn't started. So a lower form or spin of it may have been missed, and its energy and levels aren't settled. That charge may be the lowest in mid-gap, so the energy there isn't settled.", "These numbers aren't settled, and are only for information. The charges that came out stable are +5, +4, +2, +1, 0 and −1. With the Fermi level at the valence-band top, the formation energy came out at −6.34 eV at a charge of +3. Counted from the valence-band top, the runs put the level (+4/+2) at 2.99 eV. In mid-gap the formation energy came out at 0.61 eV.", "O₂ is taken as no richer than at 1000 K and 1 bar, and all else is at 0 K. With the Fermi level less than 2.49 eV above the valence-band top its energy is below zero, so it would form until it had pushed the Fermi level back.", "The size correction reaches 2.9 eV, so the energy at a charge of +5, +4 and +3 is less sure. Its structure at a charge of −1 isn't described here, and may differ by bonds that are broken or made. Each charge's spin was chosen in PBEsol, at a k-point that splits degenerate levels, so a higher one may be the true one. Only its likeliest places were calculated, so a lower one may have been missed. Only the nearest neighbours are listed, so longer bonds may be left out. In such a compound of Nb, HSE06's gap may be too wide as well as too narrow, and the levels' depths err with it. The edges' error also passes into the formation energies of charged states, and of those with a shallow or localised carrier."]}, "run_times": {"this_property": ["Our DFT code, r²SCAN single point (12 atoms, 75 k-points): 7 s on 4 vCPUs (AMD EPYC).", "Our DFT code, HSE06 single point with band energies (12 atoms, 45 k-points, bands at 6 k-points): 54 s on 16 vCPUs (AMD EPYC).", "Our DFT code, r²SCAN single point with band energies (12 atoms, 128 k-points, bands at 4 k-points): 8 s on 4 vCPUs (AMD EPYC).", "Our DFT code, r²SCAN DFPT Γ-point phonons, permittivity and Born charges with their ground state (12 atoms, 75 k-points, further k-points of its own for the field's response): 22 s on 16 vCPUs (AMD EPYC).", "pydefect, finite-size charge corrections, 24 runs: 1 to 4 s each on 4 vCPUs, summing to 50 s.", "Its runs, timed or not, include those on the perfect crystal, and any on an element, but not those behind its hull of competing phases."]}}